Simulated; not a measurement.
{"formula": "Ba2SrUO6", "space_group": "P2_1/c", "property": "elastic stiffness", "method": {"name": "r²SCAN, from the stresses under strains of about 1% with the atoms relaxed, at 0 K", "program": "dft", "known_error": "In our tests of r²SCAN on semiconductors and insulators without moments, the bulk modulus was typically 6% from the measured one (167 crystals), and the shear modulus 4%, mostly too high (57)."}, "notes": ["The constants are the independent ones, in Voigt's notation, with x along a and y in the plane of a and b.", "The first three moduli are a polycrystal's, as Hill's means of Reuss's and Voigt's bounds, and they give the sound speeds and the Debye temperature. The hydrostatic bulk modulus is a single crystal's, in the limit of zero pressure. The minimum conductivity is Cahill's estimate of what vibrations alone would carry in the same solid fully disordered, at high temperature, and isn't the crystal's.", "An elastically stable crystal can still have unstable vibrations.", "The values leave out spin–orbit coupling.", "The remaining notes are on the crystal's structure and ground state.", "Where empty 5f levels set the gap, that in r²SCAN can be far narrower than a hybrid functional's, and we haven't tested it against measurement.", "With spin–orbit coupling a gap in r²SCAN is usually too narrow, so it needn't be nearer the real one than the gap without."], "structure": {"cell": {"a": 6.254, "b": 6.301, "c": 10.81, "beta": 125.09}, "sites": [["Ba", "4e", 0.2578, 0.0336, 0.7491], ["Sr", "2a", 0, 0, 0], ["U", "2d", 0.5, 0, 0.5], ["O", "4e", 0.1845, 0.0302, 0.2732], ["O", "4e", 0.2782, 0.6914, 0.043], ["O", "4e", 0.3634, 0.2343, 0.0524]], "relaxed_in": "r²SCAN", "starting_structure": "a calculated one from the Materials Project"}, "values": {"bulk_modulus_GPa": 97.7, "shear_modulus_GPa": 41.1, "young_modulus_GPa": 108, "poisson_ratio": 0.32, "elastically_stable": true, "elastic_constants_GPa": {"C11": 157, "C12": 78.9, "C13": 74.4, "C22": 143, "C23": 61.3, "C33": 153, "C44": 44.3, "C55": 42.4, "C66": 42.0, "C15": -0.3, "C25": 7.0, "C35": -7.9, "C46": 5.5}, "density_g_per_cm3": 6.63, "hydrostatic_bulk_modulus_GPa": 97.4, "bulk_modulus_bounds_GPa": [97.4, 98.0], "shear_modulus_bounds_GPa": [40.5, 41.6], "universal_anisotropy_index": 0.14, "bulk_over_shear_modulus": 2.38, "young_moduli_along_x_y_z_GPa": [100, 96.8, 110], "linear_compressibilities_along_x_y_z_per_TPa": [2.65, 3.95, 3.67], "longitudinal_sound_speed_km_per_s": 4.79, "transverse_sound_speed_km_per_s": 2.49, "mean_sound_speed_km_per_s": 2.79, "debye_temperature_K": 320, "minimum_lattice_thermal_conductivity_W_per_m_K": 0.81}, "ground_state": {"method": "r²SCAN", "program": "dft", "energy_above_hull_meV_per_atom": 0, "magnetic_order": "none"}, "run_times": {"this_property": ["r²SCAN relaxation in a fixed cell for the elastic constants, 5 runs (20 atoms, 60 k-points): from 79 s (6 steps) to 5.6 min (5 steps) on 4 vCPUs, summing to 16 min.", "r²SCAN relaxation in a fixed cell for the elastic constants, 3 runs (20 atoms, 60 k-points, 6 steps): 45 to 75 s each on 16 vCPUs, summing to 2.9 min.", "r²SCAN relaxation in a fixed cell for the elastic constants (20 atoms, 60 k-points, 6 steps): 17 s on one H100 GPU.", "Together these used 1.8 vCPU-hours and 17 s of an H100."]}}